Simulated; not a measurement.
{"formula": "Sr2Rh4AuSn3", "space_group": "P-4m2", "property": "relaxed structure and formation energy", "method": {"name": "r²SCAN", "program": "dft", "known_error": "On alloys and other crystals with few anions or none in our tests, it missed measured formation enthalpies by 0.05 eV per atom and volumes by 1.5% on average. Its competing phases and elements may have used any of our builds. Put on one zero, their energies agreed within 0.13 meV per atom in nine of ten, but about one magnetic run in fifty ended in another state."}, "notes": ["A learned potential took the relaxation's first steps, and DFT finished it. No distortion of lower symmetry was looked for, except any that an order of spins or orbitals brings, so the crystal may be unstable against one.", "The values with spin–orbit coupling rest on a further run, with no atom moved. All the others leave it out.", "The hull is built from a list of measured and predicted phases of these elements, in the same method. Most of those were relaxed by a learned potential and then loosely by DFT, which in a few left the potential's cell as it was.", "In our tests the cohesive energies of 22 transition metals missed by 0.4 eV per atom on average, and a compound carries its elements' errors in proportion.", "The states at the Fermi level are averaged over about 0.1 eV.", "A label such as Rh1 counts that element's sites, in the structure's order.", "The formation energy is relative to fcc Sr (ferromagnetic in r²SCAN, unlike the real metal; the moments lower that metal by about 8 meV per Sr atom), fcc Rh, fcc Au and grey Sn.", "Our list of phases has no other structure of this formula, so none was compared.", "r²SCAN puts grey tin, the reference for Sn, about 0.1 eV per atom too far below white tin, the metal (against the real difference in Mehl et al., arXiv:2010.07168). So a metal's formation energy can be about 0.1 eV too high for each Sn atom, as our fit to measured intermetallics also finds, with a wide scatter. That changes its energy above the hull only where elemental Sn is a competing phase."], "values": {"formation_energy_eV_per_atom": -0.59, "energy_above_hull_meV_per_atom": 59, "cohesive_energy_eV_per_atom": 4.45, "band_gap_eV": 0.0, "states_at_fermi_level_per_eV_per_atom": 0.41, "unenhanced_sommerfeld_coefficient_mJ_per_K2_per_mol_of_atoms": 0.98, "density_g_per_cm3": 8.69, "volume_Å3_per_atom": 21.78, "magnetic_order": "none", "formation_energy_with_spin_orbit_eV_per_atom": -0.59, "band_gap_with_spin_orbit_eV": 0.0, "states_at_fermi_level_with_spin_orbit_per_eV_per_atom": 0.42, "dimensions_of_bonding": 3, "is_polar": false, "nearest_neighbours_Å": {"Rh–Sn": 2.6, "Rh–Au": 2.68, "Sr–Rh": 3.39}, "neighbours": {"Sr": "8 Rh (4 at 3.39 and 4 at 3.54 Å), 6 Sn (4 at 3.46 and 2 at 3.49 Å) and 2 Au at 3.49 Å [1 more Sn at 4.10 Å]", "Rh1 and Rh2": "4 Sn at 2.62 Å, 4 Rh at 3.17 Å and 4 Sr at 3.54 Å", "Rh3": "3 Sn (1 at 2.60 and 2 at 2.68 Å), 2 Au at 2.68 Å and 4 Sr at 3.39 Å", "Au": "4 Rh at 2.68 Å, 4 Sn at 3.17 Å and 4 Sr at 3.49 Å [distorted cuboctahedron]", "Sn1": "4 Rh at 2.68 Å, 4 Au at 3.17 Å and 4 Sr at 3.49 Å [distorted cuboctahedron]", "Sn2": "5 Rh (1 at 2.60 and 4 at 2.62 Å) and 4 Sr at 3.46 Å [1 more Sr at 4.10 Å]"}, "lowest_mixture_of_other_formulas": [{"formula": "SrRh3Sn2", "space_group": "P6/mmm", "share_of_atoms": 0.6, "formation_energy_eV_per_atom": -0.601, "structure_is_from": "Alexandria"}, {"formula": "SrRh2Sn2", "space_group": "P4/nmm", "share_of_atoms": 0.25, "formation_energy_eV_per_atom": -0.679, "structure_is_from": "OQMD"}, {"formula": "SrAu2", "space_group": "Imma", "share_of_atoms": 0.15, "formation_energy_eV_per_atom": -0.793, "structure_is_from": "the Materials Project"}], "energy_above_that_mixture_meV_per_atom": 59}, "structure": {"cell": {"a": 4.481, "c": 10.846}, "sites": [["Sr", "2g", 0, 0.5, 0.2528], ["Rh", "1a", 0, 0, 0], ["Rh", "1b", 0.5, 0.5, 0], ["Rh", "2g", 0, 0.5, 0.635], ["Au", "1c", 0.5, 0.5, 0.5], ["Sn", "1d", 0, 0, 0.5], ["Sn", "2g", 0, 0.5, 0.8747]], "relaxed_in": "r²SCAN", "before_relaxation": {"source": "a calculated one from the Alexandria database", "space_group": "P-4m2", "cell": {"a": 4.486, "c": 11.061}, "sites": [["Sr", "2g", 0, 0.5, 0.2534], ["Rh", "1a", 0, 0, 0], ["Rh", "1b", 0.5, 0.5, 0], ["Rh", "2g", 0, 0.5, 0.6377], ["Au", "1c", 0.5, 0.5, 0.5], ["Sn", "1d", 0, 0, 0.5], ["Sn", "2g", 0, 0.5, 0.8742]]}}, "notes_on_the_results": {"notes": ["No lower state came from starting with parallel or opposed spins."]}, "run_times": {"relaxation_and_ground_state": ["The learned potential PET-MAD, first guess at the structure, which DFT may not use (10 atoms): 14 s on 4 vCPUs (AMD EPYC).", "r²SCAN single point, 9 runs: from 8 s (10 atoms, 144 k-points, light settings) to 61 s (20 atoms, 72 k-points, spin-polarised, light settings) on 4 vCPUs (AMD EPYC), summing to 3.5 min.", "r²SCAN single point, 2 runs (20 atoms, 72 k-points, spin-polarised, light settings): 23 to 29 s each on 16 vCPUs (AMD EPYC).", "r²SCAN relaxation (10 atoms, 196 k-points, 5 steps): 15 s on 16 vCPUs (AMD EPYC).", "r²SCAN single point with band energies (10 atoms, 196 k-points, bands at 121 k-points): 19 s on 16 vCPUs (AMD EPYC).", "r²SCAN single point with density of states (10 atoms, 147 k-points, 1,176-point k-mesh for the density of states): 15 s on 16 vCPUs (AMD EPYC).", "r²SCAN+SOC single point with density of states (10 atoms, 147 k-points, 1,176-point k-mesh for the density of states): 52 s on 16 vCPUs (AMD EPYC).", "Together these used 56 vCPU-minutes."]}}